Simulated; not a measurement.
{"formula": "TaAuAl2", "space_group": "P4/mmm", "property": "optical response and colour of a metal", "method": {"name": "r²SCAN", "program": "dft", "known_error": "In our tests on 21 metals, its reflectance near 633 nm missed the measured one by 4 percentage points in the median, but by 19 to 28 in copper, TiN and AuAl₂, and in an earlier test by 38 in VN."}, "notes": ["The spectrum is that of independent particles, without local fields or spin–orbit coupling. The free electrons' damping isn't calculated, but taken as 0.1 eV. The transitions between bands are smeared by 0.1 eV, and their lifetimes, which would smooth peaks and dips, are left out.", "A reflectance is a flat surface's at normal incidence, and the colour is that of its mirror reflection in daylight. They and ε are means over polarisations. The film is free-standing and has that mean ε, and the sunlight is AM1.5G. The sphere is far smaller than the wavelength, and a value for a range is a mean over photon energy. The dip is the lowest clear local minimum from 390 to 750 nm, and its place is only rough.", "r²SCAN puts the filled d bands of Au too high, so any transitions from them begin too low, in a true metal by some tenths of an eV.", "The lowest plasmon is taken as the first energy at which ε₁ rises through zero with an ε₂ under 2, or under 5 if that zero is sharp. The strongest peak of energy loss can lie far higher. Over 8 eV ε₁ often grazes zero, so the plasmon can be many eV wide, and another zero could have counted. Its energy hasn't been tested against measurement."], "structure": {"cell": {"a": 4.122, "c": 3.77}, "sites": [["Ta", "1a", 0, 0, 0], ["Au", "1c", 0.5, 0.5, 0], ["Al", "2e", 0, 0.5, 0.5]], "relaxed_in": "r²SCAN", "starting_structure": "a calculated one from the Alexandria database"}, "values": {"unscreened_plasma_energy_of_free_electrons_eV": 4.78, "least_unscreened_plasma_energy_over_polarisations_eV": 4.5, "polarisation_of_plasmon_and_onset": "along c", "lowest_plasmon_eV": 18.03, "interband_onset_eV": null, "reflectance_percent": {"450 nm": 47, "550 nm": 43, "633 nm": 44, "650 nm": 44}, "permittivity_at_633_nm": {"ε1": 5.1, "ε2": 15}, "dip_in_reflectance": {"wavelength_nm": 570, "reflectance_percent": 42}, "interband_ε2": {"0.5 eV": 28, "0.75 eV": 22, "1 eV": 19, "1.25 eV": 16, "1.5 eV": 17, "2 eV": 14, "3 eV": 14, "5 eV": 13}, "colour_CIELAB": {"L*": 72, "a*": 1, "b*": -3, "C*": 3}, "sunlight_absorbed_by_an_opaque_piece_percent": 49, "daylight_through_a_10_nm_film_percent": 29, "width_of_hyperbolic_range_eV": 0.0, "absorption_of_a_small_sphere_in_water_um2_per_um3": {"400 to 700 nm": 13, "700 to 1350 nm": 7.4}, "mean_interband_ε2_from_800_to_2500_nm": 20}, "ground_state": {"method": "r²SCAN", "program": "dft", "energy_above_hull_meV_per_atom": 99, "magnetic_order": "none"}, "notes_on_the_results": {"notes": ["The free electrons' plasma energy is 4.78 eV (4.5 across c and 5.3 along c). The plasmon is given for light polarised along c, where the crystal conducts best. That polarisation's ε₁ first rises through zero at 1.28 eV, but with an ε₂ of 9.4 that is too damped to count as a plasmon. The lowest zero that is sharp, or has little loss, is the plasmon at 18.03 eV.", "Up to 8 eV, the mean ε₂ of the transitions between bands has local peaks of 28 at 0.5 eV and 15 at 5.2 eV. For light polarised along c, the ε₂ of the transitions between bands is already over 1 at 0.3 eV, the lowest energy that is looked at, so no onset is given. A clear window, in which it stays under 1 just above the plasmon, is looked for only where the plasmon lies under 5 eV.", "At 633 nm, depending on the polarisation, it reflects 46% across c and 41% along c, a contrast of 5 points.", "Between 0.5 and 5 eV, a small sphere of it in water absorbs with its most prominent peak at 1.24 eV, where its cross-section for each volume is 8.7 μm² per μm³ and ε is −2.2 + 9.2i for the polarisation that absorbs most. By 5 eV that cross-section has risen further, to 33. The sphere's plasmon needs ε₁ near −3.5 and a small ε₂.", "From 5.23 eV to 6.62 eV, ε₁ is negative for one polarisation and positive for another, and that is the widest of several such stretches. But to count as hyperbolic it has to be larger in size than ε₂ in both, and no such range is 0.05 eV wide. Within that stretch it comes nearest at 5.32 eV, where ε is 1.8 + 11i across c and −3.8 + 23i along c."]}, "run_times": {"this_property": ["r²SCAN single point with independent-particle optics (4 atoms, 896 k-points, 448-point k-mesh for the optics, 45 bands, k·p interpolation between the k-points): 27 s on 4 vCPUs (Intel Xeon)."]}}